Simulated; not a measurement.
{"formula": "TiSi2", "space_group": "Cmcm", "property": "dilute substitutional solute", "of": {"solute": "P"}, "method": {"name": "r²SCAN supercell, relaxed in a fixed cell and corrected for its strain", "program": "dft", "known_error": "In pure non-magnetic metals, plain r²SCAN missed 22 measured heats of solution by 0.13 eV on average and up to 0.5, 32 changes of volume by 0.6 Å³ and up to 3.8, with transition metals' the worst, and 18 bindings with a vacancy by 0.07 eV and up to 0.2, and all three heats at saturation were 0.3 to 0.7 eV too high; no compound was checked."}, "notes": ["One atom of P took the place of one of Si or Ti in a supercell of 54 atoms that repeats every 9.3 Å, and the atoms were relaxed in the fixed cell. Each of three unlike sites was calculated.", "No site between the atoms was calculated. Each relaxation kept its starting symmetry, so a lower form with less would have been missed. Zero-point motion and the entropy of vibrations are left out.", "An element's sites are numbered in the order in which the structure lists them."], "values": {"replaces": "Si", "site": ["Si", "4c", 0, 0.4417, 0.25], "heat_of_solution_from_its_element_eV": -0.13, "chemical_potential_of_the_replaced_atom_for_that_heat_from_its_element_eV": -0.05, "heat_of_solution_at_saturation_eV": 0.91, "change_of_volume_Å3_per_solute_atom": -1.1}, "structure": {"cell": {"a": 3.526, "b": 13.509, "c": 3.567}, "sites": [["Ti", "4c", 0, 0.1032, 0.25], ["Si", "4c", 0, 0.4417, 0.25], ["Si", "4c", 0, 0.7503, 0.25]], "relaxed_in": "r²SCAN", "starting_structure": "a calculated one from the Materials Project"}, "ground_state": {"method": "r²SCAN", "program": "dft", "energy_above_hull_meV_per_atom": 0, "magnetic_order": "none"}, "notes_on_the_results": {"notes": ["Its heat of solution on Si1 is −0.13 eV, counted from black P (space group Cmce; measured enthalpies start from red P or else from white P, which lies higher), so dissolving it gives off heat. That is for the growth of the host that favours the solute most, with a chemical potential, counted from the element at 0 K, of −0.05 eV for Si, in equilibrium with solid TiSi from the Materials Project. It would be 0.03 eV on Si2 and 2.91 eV on Ti, in the growth that favours each. At saturation the heat on Si1 is 0.91 eV, with chemical potentials, counted from the elements at 0 K, of −0.99 eV for P and 0.00 eV for Si, in equilibrium with elemental Si and solid TiP from the Materials Project. The higher that is, the less dissolves.", "Relaxing moves the nearest atoms: 2 Si by 0.07 Å outwards on average; 6 Ti by 0.03 Å inwards on average. By the cell's stress and the host's bulk modulus, each atom of P would shrink the crystal by 1.1 Å³, or 8% of a mean atom's volume. No moment was put on the solute."]}, "run_times": {"this_property": ["Choice of a supercell: 3 s on 16 vCPUs (AMD EPYC).", "r²SCAN single point, 9 runs: from 13 s (6 atoms, 1,800 k-points) to 1.9 min (54 atoms, 200 k-points) on 16 vCPUs, summing to 9.1 min.", "r²SCAN relaxation in a fixed cell, 6 runs (54 atoms, 3×3×3 k-mesh): from 26 s (4 steps) to 41 s (8 steps) on 16 vCPUs (AMD EPYC), summing to 3.1 min.", "Together these used 3.3 vCPU-hours.", "Its runs, timed or not, include those on the perfect crystal, but not any shared ones behind its elements' energies and its competing phases."]}}